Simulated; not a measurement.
{"formula": "MgTi2(PO4)3", "space_group": "R-3c", "property": "orbital make-up of the electronic states", "method": {"name": "r²SCAN+U (U = 1.4 eV on Ti), with Löwdin's projections of the states", "program": "our DFT code", "known_error": "In our tests on eleven compounds of Cr to Ni, VASP's U, which acts on other orbitals than our DFT code's, gave the d states 1 to 9 points more of the valence edge, in one made the lowest empty state another band's, and moved the d states' centre up by up to 0.4 eV and the anion's p down by up to 0.6 in the five where those were compared, while another choice of orbitals often changes a share by 10 to 60% of itself."}, "notes": ["Our DFT code projects the states on free atoms' orbitals, made orthogonal by Löwdin's method, and our own script averages over energy, so counts and shares are approximate.", "A shell's centre is the mean energy of the middle 80% of its filled states, over all its element's atoms, and its marks are the means around their 10% and 90% points. Its count includes its share of the bonds, so a formally empty shell has one too.", "What a shell has below the lowest energy that is counted, as in the 2s bands of N, O and F, is left out, so its count can be short.", "Energies are from the valence-band top, and states are counted down to −12 eV. A shell may have gaps between its marks, so its centre is a mean and needn't be a level. Weight in a distant band can pull a mark far out, and the centre too.", "The U lowers the filled states of the shell that it acts on and raises the empty ones, so these figures depend on its size.", "The shares of the highest filled and the lowest empty state are means over any states that are degenerate with them. Those within 0.3 eV can differ, since a flatter band nearby can outweigh that state.", "The rest of the states lies in shells that aren't named, such as most elements' outer s, or in no orbital, as between the atoms. Most metals' empty p shells aren't projected on, so their neighbours' counts and shares take in part of that weight.", "The remaining notes are on the crystal's structure and ground state.", "r²SCAN+U can choose the wrong magnetic order, or give one to a crystal that really has none.", "A U can give moments to a compound with one d electron that really has none, as it does the metal SrVO₃, and VO₂, whose ions really pair."], "caution": "The crystal's structure or ground state is in some doubt; see the notes after the results.", "values": {"filled_shells": {"Ti 3d": {"electrons_per_atom": 2.0, "centre_eV": -5.22, "lower_mark_eV": -9.3, "upper_mark_eV": -0.1}, "P 3p": {"electrons_per_atom": 1.0, "centre_eV": -7.99, "lower_mark_eV": -9.0, "upper_mark_eV": -5.3}, "O 2p": {"electrons_per_atom": 5.1, "centre_eV": -5.7, "lower_mark_eV": -9.2, "upper_mark_eV": -3.4}}, "shares_within_0.3_eV_of_the_valence_band_top_percent": {"Ti 3d": 86, "O 2p": 8, "P 3p": 2, "the rest": 5}, "shares_within_0.3_eV_of_the_conduction_band_bottom_percent": {"Ti 3d": 81, "O 2p": 16, "the rest": 4}, "shares_of_the_highest_filled_state_percent": {"Ti 3d": 85, "O 2p": 9, "P 3p": 2, "the rest": 4}, "shares_of_the_lowest_empty_state_percent": {"Ti 3d": 81, "O 2p": 15, "the rest": 4}, "other_spins_edge_below_the_valence_band_top_eV": 2.75, "other_spins_edge_above_the_conduction_band_bottom_eV": 1.24, "top_and_bottom_have_opposite_spins": false}, "structure": {"cell": {"a": 8.599, "c": 20.505}, "sites": [["Mg", "6b", 0, 0, 0], ["Ti", "12c", 0, 0, 0.144], ["P", "18e", 0.2962, 0, 0.25], ["O", "36f", 0.0086, 0.1984, 0.3107], ["O", "36f", 0.0165, 0.1828, 0.9252]], "relaxed_in": "r²SCAN+U (U = 1.4 eV on Ti)", "starting_structure": "a calculated one from the Materials Project"}, "ground_state": {"method": "r²SCAN+U", "program": "our DFT code", "energy_above_hull_meV_per_atom": 11, "magnetic_order": "ferromagnetic", "kind_of_order_is_decided_in_this_method": false}, "notes_on_the_results": {"notes": ["The remaining notes are on the crystal's structure and ground state.", "The magnetic order is undecided, since the lowest states are too close to rank with confidence.", "The gap depends on the order: in r²SCAN+U and on the same k-points, another state, with opposed spins and no net moment, has a gap that is 0.05 eV wider.", "The electrons with a U may settle in several states, and this is the lowest that a search found in this cell."]}, "run_times": {"this_property": ["Our DFT code, r²SCAN+U single point with density of states (36 atoms, 5×5×5 k-mesh, 8×8×8 k-mesh for the density of states, spin-polarised): 85 s on 16 vCPUs (AMD EPYC)."]}}